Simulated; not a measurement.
{"formula": "NaSc5Te8", "space_group": "C2/m", "property": "electric field gradients and quadrupole couplings", "method": {"name": "r²SCAN+rVV10", "program": "dft", "known_error": "In our tests on 74 crystals, 83 quadrupole couplings of various elements lay typically 10% from the measured ones, and within 25% four times in five, though small ones can be far off."}, "notes": ["The gradients are for atoms at rest. Vzz is the tensor's principal value of largest size. A coupling is the size of eQVzz/h, for the isotope's tabulated quadrupole moment Q (Stone, IAEA, INDC(NDS)-0833, 2021). A site's number counts its element's sites in the structure's order.", "Spin–orbit coupling is left out, which can move the gradients at and beside Te. In our tests it moved some heavy elements' by next to nothing, and Bi's in Bi₂Se₃ by over half.", "The remaining notes are on the crystal's structure and ground state.", "Without spin–orbit coupling, a narrow gap in r²SCAN+rVV10 of a compound of Sb, Te, Hg or Tl can be too wide as well as too narrow.", "With spin–orbit coupling a gap in r²SCAN+rVV10 is usually too narrow, so it needn't be nearer the real one than the gap without."], "caution": "Some of these results are doubtful; see the notes after them.", "structure": {"cell": {"a": 21.542, "b": 4.133, "c": 10.078, "beta": 105.69}, "sites": [["Na", "2a", 0, 0, 0], ["Sc", "2d", 0, 0.5, 0.5], ["Sc", "4i", 0.1526, 0, 0.4635], ["Sc", "4i", 0.2063, 0, 0.8441], ["Te", "4i", 0.0771, 0, 0.6611], ["Te", "4i", 0.2641, 0, 0.3477], ["Te", "4i", 0.3365, 0, 0.0037], ["Te", "4i", 0.423, 0, 0.7043]], "relaxed_in": "r²SCAN+rVV10", "starting_structure": "a guess, made by putting other elements into another crystal's structure, and relaxing or resizing it with learned potentials"}, "values": {"sites": {"Na": {"Vzz_1e21_V_per_m2": -0.36, "asymmetry": 0.48, "Vzz_axis": "at 35° to its shortest bond (to Te)", "isotope": "23Na", "quadrupole_coupling_size_MHz": 0.906, "highest_NQR_line_MHz": 0.47}, "Sc1": {"Vzz_1e21_V_per_m2": -1.03, "asymmetry": 0.51, "isotope": "45Sc", "quadrupole_coupling_size_MHz": 5.5, "highest_NQR_line_MHz": 1.15}, "Sc2": {"Vzz_1e21_V_per_m2": -0.53, "asymmetry": 0.99, "isotope": "45Sc", "quadrupole_coupling_size_MHz": 2.84, "highest_NQR_line_MHz": 0.544}, "Sc3": {"Vzz_1e21_V_per_m2": -1.22, "asymmetry": 0.16, "isotope": "45Sc", "quadrupole_coupling_size_MHz": 6.51, "highest_NQR_line_MHz": 1.39}, "Te1": {"Vzz_1e21_V_per_m2": -4.17, "asymmetry": 0.98}, "Te2": {"Vzz_1e21_V_per_m2": 6.34, "asymmetry": 0.7}, "Te3": {"Vzz_1e21_V_per_m2": 2.4, "asymmetry": 0.66}, "Te4": {"Vzz_1e21_V_per_m2": 4.69, "asymmetry": 0.43}}}, "ground_state": {"method": "r²SCAN+rVV10", "program": "dft", "energy_above_hull_meV_per_atom": 47, "magnetic_order": "none"}, "notes_on_the_results": {"notes": ["Where the asymmetry is near 1, Vzz's sign and axis say little."]}, "run_times": {"this_property": ["r²SCAN+rVV10 single point with electric field gradients (14 atoms, 96 k-points): 16 s on 16 vCPUs (Intel Xeon)."]}}